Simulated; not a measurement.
{"formula": "Nd3Pd5Sn5", "space_group": "C2/m", "property": "Mössbauer parameters", "of": {"nucleus": "119Sn"}, "method": {"name": "r²SCAN", "program": "our DFT code", "known_error": "In our tests its isomer shifts missed 27 measured ones by 0.12 mm/s on average, and its splittings were typically a quarter off, and too large for tin(II)."}, "notes": ["The parameters are for atoms at rest. Velocities are for the γ ray of 23.87 keV. The splitting has the sign of eQVzz, for the excited level's tabulated quadrupole moment Q of −132 mb (Stone, IAEA, INDC(NDS)-0833, 2021). A site's number counts its element's sites in the structure's order.", "The isomer shift is against CaSnO₃ or SnO₂, from the density at the nucleus by a straight line that is fitted to the measured shifts of 27 sites. How well it ranks similar crystals hasn't been tested. Any hyperfine field from the 4f moments of Nd is left out.", "Spin–orbit coupling is left out, which can move the gradients at and beside Sn. In our tests it moved some heavy elements' by next to nothing, and Bi's in Bi₂Se₃ by over half.", "The remaining notes are on the crystal's structure and ground state.", "Nd is calculated as trivalent, with its 4f electrons held in the core, so their moment and levels are left out. Its PAW file is pslibrary's, regenerated with an added f projector that was set by agreement with VASP.", "The ground state's values with spin–orbit coupling are our DFT code's without it, plus the changes that VASP finds in r²SCAN, since our DFT code can't add it with our PAW files that hold 4f electrons in the core."], "values": {"sites": {"Sn1": {"isomer_shift_mm_per_s": 1.9, "quadrupole_splitting_mm_per_s": -1.91, "Vzz_1e21_V_per_m2": 21.0, "asymmetry": 0.79, "Vzz_axis": "at 90° to its shortest bond (to Pd)"}, "Sn2": {"isomer_shift_mm_per_s": 2.03, "quadrupole_splitting_mm_per_s": -1.8, "Vzz_1e21_V_per_m2": 21.7, "asymmetry": 0.06, "Vzz_axis": "at 51° to its shortest bond (to Pd)"}, "Sn3": {"isomer_shift_mm_per_s": 1.72, "quadrupole_splitting_mm_per_s": -1.17, "Vzz_1e21_V_per_m2": 13.5, "asymmetry": 0.56, "Vzz_axis": "towards a neighbouring Sn"}, "Sn4": {"isomer_shift_mm_per_s": 1.79, "quadrupole_splitting_mm_per_s": -1.23, "Vzz_1e21_V_per_m2": 14.6, "asymmetry": 0.31, "Vzz_axis": "at 59° to its shortest bond (to Pd)"}, "Sn5": {"isomer_shift_mm_per_s": 1.71, "quadrupole_splitting_mm_per_s": -0.83, "Vzz_1e21_V_per_m2": 9.53, "asymmetry": 0.53, "Vzz_axis": "at 51° to its shortest bond (to Pd)"}, "Sn6": {"isomer_shift_mm_per_s": 1.84, "quadrupole_splitting_mm_per_s": -0.92, "Vzz_1e21_V_per_m2": 10.6, "asymmetry": 0.52, "Vzz_axis": "at 84° to its shortest bond (to Pd)"}}, "mean_isomer_shift_mm_per_s": 1.81}, "structure": {"cell": {"a": 17.567, "b": 4.564, "c": 14.332, "beta": 99.27}, "sites": [["Nd", "4i", 0.1019, 0, 0.2143], ["Nd", "4i", 0.1356, 0, 0.5854], ["Nd", "4i", 0.1378, 0, 0.8725], ["Pd", "4i", 0.0348, 0, 0.3861], ["Pd", "4i", 0.2368, 0, 0.4288], ["Pd", "4i", 0.2398, 0, 0.0679], ["Pd", "4i", 0.2834, 0, 0.7603], ["Pd", "4i", 0.4913, 0, 0.0969], ["Sn", "2a", 0, 0, 0], ["Sn", "2d", 0, 0.5, 0.5], ["Sn", "4i", 0.2975, 0, 0.2608], ["Sn", "4i", 0.3475, 0, 0.596], ["Sn", "4i", 0.3506, 0, 0.948], ["Sn", "4i", 0.4688, 0, 0.2794]], "relaxed_in": "r²SCAN", "starting_structure": "a calculated one from the Materials Project"}, "ground_state": {"method": "r²SCAN", "program": "our DFT code", "energy_above_hull_meV_per_atom": 11, "magnetic_order_without_4f_moments": "none"}, "notes_on_the_results": {"notes": ["By Löwdin's projections, Sn1's valence shell holds 1.39 s and 2.83 p electrons, of which the p orbital along the axis of Vzz holds 0.80 electrons, and the two across it 1.02 each on average; Sn2's valence shell holds 1.43 s and 2.77 p electrons, of which the p orbital along the axis of Vzz holds 0.73 electrons, and the two across it 1.02 each on average; Sn4's valence shell holds 1.40 s and 2.78 p electrons, of which the p orbital along the axis of Vzz holds 0.79 electrons, and the two across it 0.99 each on average. These counts move charge from anions to cations, so they compare only between sites with like neighbours, and to about 0.03 electron. In our tests such counts followed large changes of a gradient, but not always those of about 10%. In a few test crystals an s electron was worth about +3.6 mm/s of shift, and a p electron −0.4."]}, "run_times": {"this_property": ["Our DFT code, r²SCAN single point with electric field gradients, 2 runs (26 atoms): 37 s (108 k-points) and 78 s (225 k-points) on 16 vCPUs (AMD EPYC).", "Our DFT code, r²SCAN single point (26 atoms, 180 k-points): 83 s on 16 vCPUs (AMD EPYC).", "Together these used 53 vCPU-minutes."]}}